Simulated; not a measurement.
{"formula": "BiSn4S7", "space_group": "Cm", "property": "orbital make-up of the electronic states", "method": {"name": "r²SCAN+rVV10, with Löwdin's projections of the states", "program": "our DFT code", "known_error": "In our tests on 61 crystals, our DFT code and VASP agreed within 0.05 eV on a centre and 1 point on a share nine times in ten, but another choice of orbitals often changes a share by 10 to 60% of itself, and typically moves a centre by 0.1 eV, or by 0.3 for an early metal's d and 0.7 for a metal's p."}, "notes": ["Our DFT code projects the states on free atoms' orbitals, made orthogonal by Löwdin's method, and our own script averages over energy, so counts and shares are approximate.", "A shell's centre is the mean energy of the middle 80% of its filled states, over all its element's atoms, and its marks are the means around their 10% and 90% points. Its count includes its share of the bonds, so a formally empty shell has one too.", "Energies are from the Fermi level, and states are counted down to −17 eV. A shell may have gaps between its marks, so its centre is a mean and needn't be a level. Weight in a distant band can pull a mark far out, and the centre too.", "Densities of states are of both spins, and are converged to about 5%, except beside narrow peaks and in dips. Those at the Fermi level are averaged over about 0.1 eV, so beside a steep edge they take in its tail.", "The rest of the states lies in shells that aren't named, such as most elements' outer s, or in no orbital, as between the atoms.", "These states are calculated without spin–orbit coupling, which would split Bi 6p and Sn 5p."], "values": {"filled_shells": {"Bi 6s": {"electrons_per_atom": 1.9, "centre_eV": -11.08, "lower_mark_eV": -14.9, "upper_mark_eV": -4.2}, "Bi 6p": {"electrons_per_atom": 2.2, "centre_eV": null, "lower_mark_eV": null, "upper_mark_eV": -2.5}, "Sn 5s": {"electrons_per_atom": 1.6, "centre_eV": -6.65, "lower_mark_eV": -11.7, "upper_mark_eV": -1.2}, "Sn 5p": {"electrons_per_atom": 1.8, "centre_eV": null, "lower_mark_eV": null, "upper_mark_eV": -2.3}, "S 3p": {"electrons_per_atom": 4.6, "centre_eV": -3.59, "lower_mark_eV": -6.8, "upper_mark_eV": -1.8}}, "states_at_the_fermi_level_per_eV_per_atom": 0.33, "mean_states_per_eV_per_atom_in_ranges_from_the_fermi_level": {"−1.5 to 0 eV": 0.19, "−0.3 to 0 eV": 0.24, "0 to 0.3 eV": 0.3, "0 to 1.5 eV": 0.18}, "shares_at_the_fermi_level_percent": {"S 3p": 51, "Sn 5s": 30, "Bi 6p": 6, "Sn 5p": 6, "Bi 6s": 1, "the rest": 7}, "states_at_the_fermi_level_per_eV_per_atom_of_its_element": {"Bi 6s": 0.037, "Bi 6p": 0.23, "Sn 5s": 0.29, "Sn 5p": 0.058, "S 3p": 0.28}}, "structure": {"cell": {"a": 12.452, "b": 3.951, "c": 12.224, "beta": 104.41}, "sites": [["Bi", "2a", 0, 0, 0], ["Sn", "2a", 0.138, 0, 0.4342], ["Sn", "2a", 0.2448, 0, 0.8559], ["Sn", "2a", 0.4763, 0, 0.6258], ["Sn", "2a", 0.8125, 0, 0.2689], ["S", "2a", 0.1273, 0, 0.6422], ["S", "2a", 0.1587, 0, 0.2338], ["S", "2a", 0.3759, 0, 0.0598], ["S", "2a", 0.4925, 0, 0.4059], ["S", "2a", 0.6179, 0, 0.8986], ["S", "2a", 0.7837, 0, 0.4767], ["S", "2a", 0.8601, 0, 0.7974]], "relaxed_in": "r²SCAN+rVV10", "starting_structure": "a calculated one from the Alexandria database"}, "ground_state": {"method": "r²SCAN+rVV10", "program": "our DFT code", "energy_above_hull_meV_per_atom": 54, "magnetic_order": "none"}, "notes_on_the_results": {"notes": ["Part of Bi 6p lies far down, among the s bands, which pull its lower mark down to −13.2 eV, and can pull its centre too, which comes out at −5.35 eV, so neither is given as a value.", "Part of Sn 5p lies far down, among the s bands, which pull its lower mark down to −14.0 eV, and can pull its centre too, which comes out at −5.94 eV, so neither is given as a value.", "Within 1.5 eV of the Fermi level the density of states, per eV and atom and averaged over about 0.1 eV, is highest (0.42) at −1.30 eV. Unaveraged, it is under 0.002, as in a gap or a very light band, from about −0.82 to −0.57 eV."]}, "run_times": {"this_property": ["Our DFT code, r²SCAN+rVV10 single point with density of states (12 atoms, 300 k-points, 1,944-point k-mesh for the density of states): 1.9 min on 16 vCPUs (AMD EPYC)."]}}